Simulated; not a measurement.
{"formula": "BaSr2As2", "space_group": "P-3m1", "property": "orbital make-up of the electronic states", "method": {"name": "r²SCAN+rVV10, with Löwdin's projections of the states", "program": "our DFT code", "known_error": "In our tests on 61 crystals, our DFT code and VASP agreed within 0.05 eV on a centre and 1 point on a share nine times in ten, but another choice of orbitals often changes a share by 10 to 60% of itself, and typically moves a centre by 0.1 eV, or by 0.3 for an early metal's d and 0.7 for a metal's p."}, "notes": ["Our DFT code projects the states on free atoms' orbitals, made orthogonal by Löwdin's method, and our own script averages over energy, so counts and shares are approximate.", "A shell's centre is the mean energy of the middle 80% of its filled states, over all its element's atoms, and its marks are the means around their 10% and 90% points. Its count includes its share of the bonds, so a formally empty shell has one too.", "Energies are from the valence-band top, and states are counted down to −17 eV. A shell may have gaps between its marks, so its centre is a mean and needn't be a level. Weight in a distant band can pull a mark far out, and the centre too.", "The shares of the highest filled and the lowest empty state are means over any states that are degenerate with them. Those within 0.3 eV can differ, since a flatter band nearby can outweigh that state.", "The rest of the states lies in shells that aren't named, such as most elements' outer s, or in no orbital, as between the atoms. Most metals' empty p shells aren't projected on, so their neighbours' counts and shares take in part of that weight.", "The empty d shells of Ba and Sr are projected on for the shares, and not for the counts.", "The d shells of Ba and Sr are wide enough to take in part of the neighbours' states, so their weight in the filled states can be too high.", "These states are calculated without spin–orbit coupling, which would split Ba 5p.", "The remaining notes are on the crystal's structure and ground state.", "The gap in r²SCAN+rVV10 is typically 20 to 30% too narrow, by our tests."], "structure": {"cell": {"a": 5.116, "c": 7.905}, "sites": [["Ba", "1a", 0, 0, 0], ["Sr", "2d", "1/3", "2/3", 0.3496], ["As", "2d", "1/3", "2/3", 0.7591]], "relaxed_in": "r²SCAN+rVV10", "starting_structure": "a calculated one from the Alexandria database"}, "values": {"filled_shells": {"Ba 5p": {"electrons_per_atom": 6.0, "centre_eV": -12.85, "lower_mark_eV": -12.9, "upper_mark_eV": -12.8}, "As 4s": {"electrons_per_atom": 1.8, "centre_eV": -8.68, "lower_mark_eV": -8.8, "upper_mark_eV": -8.6}, "As 4p": {"electrons_per_atom": 5.0, "centre_eV": -0.62, "lower_mark_eV": -1.4, "upper_mark_eV": -0.2}}, "shares_within_0.3_eV_of_the_valence_band_top_percent": {"As 4p": 77, "Sr 4d": 14, "Ba 5d": 4, "the rest": 4}, "shares_within_0.3_eV_of_the_conduction_band_bottom_percent": {"Sr 4d": 51, "Ba 5d": 39, "As 4p": 4, "As 4s": 1, "the rest": 5}, "shares_of_the_highest_filled_state_percent": {"As 4p": 79, "Sr 4d": 14, "Ba 5d": 2, "As 4s": 1, "the rest": 4}, "shares_of_the_lowest_empty_state_percent": {"Ba 5d": 55, "Sr 4d": 36, "As 4s": 1, "As 4p": 1, "the rest": 6}}, "ground_state": {"method": "r²SCAN+rVV10", "program": "our DFT code", "energy_above_hull_meV_per_atom": 2, "magnetic_order": "none"}, "notes_on_the_results": {"notes": ["The highest energy at which Ba 5p holds most of the states is −12.73 eV, and the next band begins 3.60 eV above that."]}, "run_times": {"this_property": ["Our DFT code, r²SCAN+rVV10 single point with density of states, 2 runs (5 atoms, 144 k-points, 1,183-point k-mesh for the density of states): 8 to 9 s each on 16 vCPUs (AMD EPYC).", "Of these, the runs added for the analysis of the shells (methods run: r²SCAN+rVV10) used 2.4 vCPU-minutes.", "Of these, the runs added for the analysis of the band edges (methods run: r²SCAN+rVV10) used 2.1 vCPU-minutes.", "A calculation may also rest on runs that weren't added for it."]}}